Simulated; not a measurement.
{"formula": "BaPd", "space_group": "Cmcm", "property": "plasma frequency and Fermi velocity", "method": {"name": "r²SCAN", "program": "The DFT code and BoltzTraP2 26.3.1", "known_error": "In our tests on 28 metals, its plasma frequencies missed the measured ones by 13% in the median and were mostly too high, most of all in the magnets Fe and FeSn, at 1.7 and 2.6 times the measured."}, "notes": ["BoltzTraP2 interpolated the bands from 1845 irreducible k-points. The sums over the Fermi surface are at 300 K, without spin–orbit coupling. The plasma frequency is Drude's, unscreened. All electrons are taken to have one mean free path λ, which isn't calculated. Correlations that make electrons heavier are left out.", "The remaining notes are on the crystal's structure and ground state.", "A real form can lie above another if it is made at high pressure or temperature. DFT can also misrank two forms, as r²SCAN puts rutile above anatase, and hcp Co above bcc."], "caution": "Some of these results are doubtful; see the notes after them.", "structure": {"cell": {"a": 4.426, "b": 11.828, "c": 4.68}, "sites": [["Ba", "4c", 0, 0.1376, 0.25], ["Pd", "4c", 0, 0.431, 0.25]], "relaxed_in": "r²SCAN", "starting_structure": "a calculated one from the Materials Project"}, "values": {"plasma_frequency_eV": 1.53, "rms_fermi_velocity_1e5_m_per_s": 4.45, "resistivity_times_mean_free_path_1e-16_ohm_m2": 99.8, "lowest_plasma_frequency_eV": 1.28, "highest_plasma_frequency_eV": 1.85, "resistivity_times_mean_free_path_along_best_axis_1e-16_ohm_m2": 68.4, "resistivity_times_mean_free_path_along_worst_axis_1e-16_ohm_m2": 140}, "ground_state": {"method": "r²SCAN", "program": "dft", "energy_above_hull_meV_per_atom": 9, "magnetic_order": "none"}, "notes_on_the_results": {"notes": ["The plasma frequency is 1.85 eV along c, 1.41 along b and 1.28 along a, with a root mean square of 1.53.", "The resistivity times λ is 68.4 × 10⁻¹⁶ Ω m² along c, 120 along b and 140 along a, with a harmonic mean of 99.8.", "A check of the slopes at some points suggests that the interpolation makes the plasma frequency about 4% too low.", "The remaining notes are on the crystal's structure and ground state.", "The crystal lies 9 meV per atom above another structure of this formula, one from the Materials Project in space group P6_3/mmc."]}, "run_times": {"this_property": ["r²SCAN single point with band energies, 5 runs (4 atoms, 420 k-points): from 10 s (bands at 116 k-points) to 20 s (bands at 320 k-points) on 4 vCPUs (AMD EPYC), summing to 82 s.", "r²SCAN single point with band energies, 2 runs (4 atoms, 420 k-points): 15 s (bands at 1,845 k-points) and 16 s (bands at 707 k-points) on 16 vCPUs (AMD EPYC).", "BoltzTraP2, band interpolation and Boltzmann transport, 4 runs (4 atoms, 3 bands): from 3 s (268 irreducible k-points) to 17 s (1,845 irreducible k-points) on 4 vCPUs (AMD EPYC), summing to 28 s.", "Together these used 16 vCPU-minutes."]}}